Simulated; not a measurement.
{"formula": "BaLaMg2Ru", "space_group": "P4/mmm", "property": "plasma frequency and Fermi velocity", "method": {"name": "r²SCAN", "program": "The DFT code and BoltzTraP2 26.3.1", "known_error": "In our tests on 28 metals, its plasma frequencies missed the measured ones by 13% in the median and were mostly too high, most of all in the magnets Fe and FeSn, at 1.7 and 2.6 times the measured."}, "notes": ["BoltzTraP2 interpolated the bands from 336 irreducible k-points. The sums over the Fermi surface are at 300 K, without spin–orbit coupling. The plasma frequency is Drude's, unscreened. All electrons are taken to have one mean free path λ, which isn't calculated. Correlations that make electrons heavier are left out."], "structure": {"cell": {"a": 5.432, "c": 5.106}, "sites": [["Ba", "1a", 0, 0, 0], ["La", "1c", 0.5, 0.5, 0], ["Mg", "2e", 0, 0.5, 0.5], ["Ru", "1d", 0.5, 0.5, 0.5]], "relaxed_in": "r²SCAN", "starting_structure": "a calculated one from the Alexandria database"}, "values": {"plasma_frequency_eV": 4.2, "rms_fermi_velocity_1e5_m_per_s": 5.12, "resistivity_times_mean_free_path_1e-16_ohm_m2": 15.0, "lowest_plasma_frequency_eV": 3.65, "highest_plasma_frequency_eV": 5.13, "resistivity_times_mean_free_path_along_best_axis_1e-16_ohm_m2": 10.4, "resistivity_times_mean_free_path_along_worst_axis_1e-16_ohm_m2": 19.3}, "ground_state": {"method": "r²SCAN", "program": "dft", "energy_above_hull_meV_per_atom": 30, "magnetic_order": "none"}, "notes_on_the_results": {"notes": ["The plasma frequency is 3.65 eV in the ab plane and 5.13 along c, with a root mean square of 4.20. On their own k-mesh, these sums have 0.78 states per eV and atom at the Fermi level.", "The resistivity times λ is 19.3 × 10⁻¹⁶ Ω m² in the ab plane and 10.4 along c, with a harmonic mean of 15.0."]}, "run_times": {"this_property": ["r²SCAN single point with band energies, 2 runs (5 atoms, 288 k-points): 11 s (bands at 60 k-points) and 15 s (bands at 140 k-points) on 4 vCPUs (AMD EPYC).", "r²SCAN single point with band energies, 3 runs (5 atoms, 288 k-points): from 9 s (bands at 336 k-points) to 11 s (bands at 320 k-points) on 16 vCPUs (AMD EPYC), summing to 30 s.", "BoltzTraP2, band interpolation and Boltzmann transport, 3 runs (5 atoms, 4 bands): from 4 s (140 irreducible k-points) to 5 s (336 irreducible k-points) on 4 vCPUs (AMD EPYC), summing to 14 s.", "Together these used 11 vCPU-minutes."]}}